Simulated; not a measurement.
{"title": "On ZnF₂(110) with one added ZnF₂ unit, AlCl(CH₃)₂ hands one Cl to one Zn atom, and leaves with one of the surface's halogen atoms", "sort": "barrier of a ligand exchange", "process": "A model of a step in thermal atomic layer etching. Materials and reagents are varied systematically, so this pair needn't be a known or workable etch.", "equation": "F* + AlCl(CH₃)₂ → Cl* + AlF(CH₃)₂", "notation": "A star marks what is bound to the surface. Each gas is the one written molecule, though some would condense or form dimers, as those of Al and Ga do strongly.", "surface": "ZnF₂(110) with one added ZnF₂ unit. The reacting atom is the added Zn. It starts with 5 F as neighbours, of which no F is terminal. Only paths that hand the ligand to that atom were searched.", "series": [{"series": "On fluorides and fluorinated surfaces, AlCl(CH₃)₂ hands one Cl to a metal atom, and leaves with one of the surface's halogen atoms", "what_changes": "the surface", "here": "ZnF₂(110) with one added ZnF₂ unit"}, {"series": "On surfaces of ZnF₂, AlCl(CH₃)₂ hands one Cl to a metal atom, and leaves with one of the surface's halogen atoms", "what_changes": "the face or the site", "here": "ZnF₂(110) with one added ZnF₂ unit"}, {"series": "On ZnF₂(110) with one added ZnF₂ unit, a reagent hands one Cl to one Zn atom, and leaves with one of the surface's halogen atoms", "what_changes": "the reagent", "here": "AlCl(CH₃)₂"}, {"series": "On ZnF₂(110) with one added ZnF₂ unit, a compound of Al hands one Cl to one Zn atom, and leaves with one of the surface's halogen atoms", "what_changes": "the ligands that stay", "here": "AlCl(CH₃)₂"}, {"series": "On ZnF₂(110) with one added ZnF₂ unit, Al(CH₃)₂L hands one L to one Zn atom, and leaves with one of the surface's halogen atoms", "what_changes": "the ligand L", "here": "Cl"}, {"series": "On ZnF₂(110) with one added ZnF₂ unit, AlCl(CH₃)₂ hands one Cl after another to one Zn atom", "what_changes": "the number that the atom has already", "here": 0}], "method": {"slab": "The slab was cut from the crystal, at r²SCAN+rVV10's lattice, as a stoichiometric and nonpolar one whose ending the learned potential PET-MAD chose. Both its sides were relaxed in r²SCAN+rVV10 before its lowest atoms were held. One formula unit was then put on top, in the lowest place that the potential found, as a model of a rough surface. For this record DFT relaxed all but the 40 held atoms of the slab's 147 (Zn₄₉F₉₈), in a periodic cell of 13.24 by 14.13 Å at 62° (1.65 nm²) that is 27.5 Å high.", "dft": "Plane-wave PAW DFT, with a cutoff of 570 eV (around which the plane waves fade out), the Γ point alone, Gaussian smearing of 0.02 eV and a dipole correction. Each gas is one molecule in a box, at the same cutoff. Structures were converged on r²SCAN+rVV10's own forces, to 0.03 eV/Å unless a doubt says otherwise, by our optimiser, in which a learned potential only chooses the next point. Each energy is then a single point with a search for lower electronic states, magnetic ones included. The values in HSE06-D3(BJ), rev-vdW-DF2, RPBE and ωB97M-V are such single points on r²SCAN+rVV10's structures, and not those methods' own minima or saddles. RPBE has no dispersion term, so can put a state that dispersion binds, as it does a large adsorbed molecule, far too high.", "search": "Paths were searched with the potential PET-MAD (PET-MAD-S 1.6, learned from r²SCAN without spin), with D3(BJ) added. From 16 choices of reacting atoms it relaxed 297 poses with the bonds half made, tried to climb from 58 of them to saddles, and drove the bonds from 20 other starts, and found 28 paths, repeats included. The choices were of these sorts: Al goes to a bridging F of the same Zn atom; Al goes to a bridging F that isn't bonded to that Zn atom. 5 of the lowest paths were then tried in DFT. The record gives one that runs downhill from the gas if there is one, and otherwise the lowest, preferring those without side reactions. Each saddle has a negative curvature in DFT, and was followed down on both sides. A lower path, or another reaction altogether, may exist. Any barrier between the gas and the path's start wasn't searched for in DFT. Where a path's products lie above its saddle, it was ranked mostly by their energy in the potential. The potential also searched for deeper bound states, from about 30 starts in which the ligand had already passed. In r²SCAN+rVV10, none had a rise to the products over 0.1 eV above the path's largest.", "zero_point_terms": "They are harmonic, from the vibrations of 17 atoms at and around the reacting bonds, with all the others held.", "warnings": "The optimiser's points go through the program's interface for dynamics, which can warn of a trajectory's energy whenever the search jumps to an unrelated structure. A real change of electronic state at a given structure shows against its single point, and is then listed as a doubt."}, "known_errors": ["This sort missed our check against the temperatures at which chlorosilanes begin to exchange Cl for F on fluoride powders, which tests only an order. Over 14 cases, the path's highest point over the free reagent in r²SCAN+rVV10 put 16 of 22 like pairs (73%) in the measured order, where the mark was 75% and chance gives 50%. No other reagent or sort of surface was tested. Si(CH₃)₄, which doesn't react, lay above SiCl₄ on 5 of the 5 fluorides that have both values, where the mark was 5 of 6. No single step's measured barrier was found.", "A search with twice the effort and another seed led DFT to a highest saddle or a product over 0.1 eV lower in 8 of 28 repeated cases (by up to 1.19 eV), and to another sort of outcome in 3. On bare oxides alone, it found a lower one in 4 of 7. A finer k-mesh changed 14 cases' energies by 0.003 eV on average (0.4% of their mean size), and by at most 0.01.", "Molecules and crystals passed our check of the changes between like cases, against measured or tabulated enthalpies, which include the vibrations that these energies lack. r²SCAN+rVV10's mean errors, with their shares of the enthalpies' mean size, were 0.17 eV (5%) for 19 sublimations of halides, 0.10 eV (9%) for 13 gaseous dimers and adducts, 0.31 eV (33%) for 9 gas reactions that each exchange two to four F for Cl (half of it from InF₃ alone) and 0.33 eV (35%) for 4 reactions that form gaseous acetylacetonates. In the first two groups its values mostly lie above the enthalpies. On r²SCAN+rVV10's structures the four shares were 4, 8, 50 and 52% in HSE06-D3(BJ); 11, 10, 39 and 46% in rev-vdW-DF2; 43, 42, 41 and 53% in RPBE; 4, 5, 35 and 24% in ωB97M-V.", "Energies are electronic ones, extrapolated to no smearing, with no zero-point, thermal or entropy terms and no spin–orbit coupling. They hold for this slab and coverage, and the slab's size wasn't varied for this case."], "doubts": ["Some of these results are doubtful; see the notes after them."], "reacting_bonds": {"site_and_mechanism": "Al goes to a bridging F of the same Zn atom", "bonds_to_form": ["Cl149–Zn145", "Al148–F147"], "bonds_to_break": ["Al148–Cl149"], "bonds_free_to_break_or_stay": ["F147–Zn145"]}, "outcome": "One saddle was found on the path. The step's largest rise is from the path's start to the products apart.", "values": [{"quantity": "barrier", "definition": "The energy of the saddle less that of the path's start.", "eV": {"r²SCAN+rVV10": 0.42, "HSE06-D3(BJ)": 0.35, "rev-vdW-DF2": 0.28, "RPBE": 0.13, "ωB97M-V": 0.31}, "agreement": "The slab's 4 methods with dispersion span 0.14 eV, or 33% of r²SCAN+rVV10's value.", "zero_point_term_to_add_eV": {"r²SCAN+rVV10": -0.02}}, {"quantity": "saddle's energy from the gas", "definition": "The energy of the saddle less that of the reactants apart. It's negative where the saddle lies below the gas's level.", "eV": {"r²SCAN+rVV10": -2.03, "HSE06-D3(BJ)": -2.04, "rev-vdW-DF2": -1.87, "RPBE": -1.14, "ωB97M-V": -2.06}, "agreement": "The slab's 4 methods with dispersion agree on the sign, and span 0.19 eV, or 9% of r²SCAN+rVV10's value. RPBE, without dispersion, has the same sign as r²SCAN+rVV10.", "zero_point_term_to_add_eV": {"r²SCAN+rVV10": 0.04}}, {"quantity": "reverse barrier", "definition": "The energy of the saddle less that of the path's end.", "eV": {"r²SCAN+rVV10": 0.4, "HSE06-D3(BJ)": 0.43, "rev-vdW-DF2": 0.41, "RPBE": 0.5, "ωB97M-V": 0.37}, "agreement": "The slab's 4 methods with dispersion span 0.06 eV, or 15% of r²SCAN+rVV10's value.", "zero_point_term_to_add_eV": {"r²SCAN+rVV10": -0.01}}, {"quantity": "largest rise", "definition": "Each method's own largest rise from one state to a later one, between the reactants and the products, among the states that it calculated. In r²SCAN+rVV10 it's from the path's start to the products apart.", "eV": {"r²SCAN+rVV10": 2.26, "HSE06-D3(BJ)": 2.07, "rev-vdW-DF2": 1.82, "RPBE": 0.84, "ωB97M-V": 2.13}, "agreement": "The slab's 4 methods with dispersion span 0.44 eV, or 19% of r²SCAN+rVV10's value.", "zero_point_term_to_add_eV": {"r²SCAN+rVV10": -0.07}}, {"quantity": "adsorption energy", "definition": "The energy of the path's start less that of the reactants apart. It's negative where the gas binds. That state is a chemically bound adduct, with Al148–F147 formed. Only places near the reacting sites were searched.", "eV": {"r²SCAN+rVV10": -2.45, "HSE06-D3(BJ)": -2.39, "rev-vdW-DF2": -2.15, "RPBE": -1.27, "ωB97M-V": -2.37}, "agreement": "The slab's 4 methods with dispersion agree on the sign, and span 0.30 eV, or 12% of r²SCAN+rVV10's value. RPBE, without dispersion, has the same sign as r²SCAN+rVV10.", "zero_point_term_to_add_eV": {"r²SCAN+rVV10": 0.06}}, {"quantity": "reaction energy", "definition": "The energy of the products apart less that of the reactants apart. It's negative where the step releases energy. The surface after was relaxed from this path's end, and may not be in its lowest form.", "eV": {"r²SCAN+rVV10": -0.19, "HSE06-D3(BJ)": -0.4, "rev-vdW-DF2": -0.46, "RPBE": -0.8, "ωB97M-V": -0.3}, "agreement": "The slab's 4 methods with dispersion agree on the sign, and span 0.27 eV, or 142% of r²SCAN+rVV10's value. RPBE, without dispersion, has the same sign as r²SCAN+rVV10.", "zero_point_term_to_add_eV": {"r²SCAN+rVV10": -0.02}}, {"quantity": "reaction energy before anything leaves", "definition": "The energy of the path's end less that of the reactants apart.", "eV": {"r²SCAN+rVV10": -2.43, "HSE06-D3(BJ)": -2.47, "rev-vdW-DF2": -2.28, "RPBE": -1.64, "ωB97M-V": -2.42}, "agreement": "The slab's 4 methods with dispersion agree on the sign, and span 0.19 eV, or 8% of r²SCAN+rVV10's value. RPBE, without dispersion, has the same sign as r²SCAN+rVV10.", "zero_point_term_to_add_eV": {"r²SCAN+rVV10": 0.04}}, {"quantity": "desorption energy of what leaves", "definition": "The energy of the products apart less that of the path's end. It includes the surface's relaxation afterwards, and no barrier to it was searched for.", "eV": {"r²SCAN+rVV10": 2.24, "HSE06-D3(BJ)": 2.07, "rev-vdW-DF2": 1.82, "RPBE": 0.84, "ωB97M-V": 2.13}, "agreement": "The slab's 4 methods with dispersion agree on the sign, and span 0.42 eV, or 19% of r²SCAN+rVV10's value. RPBE, without dispersion, has the same sign as r²SCAN+rVV10.", "zero_point_term_to_add_eV": {"r²SCAN+rVV10": -0.06}}, {"quantity": "reaction energy once the surface has settled", "definition": "The same equation's energy, with the surface after in the lowest form that a separate search found for the ligand on that atom. It was relaxed by DFT, at a cutoff of 570 eV throughout, and no path to it was calculated. This record's doubts don't cover that form. r²SCAN+rVV10 chose that product, and in RPBE the path's own is lower.", "eV": {"r²SCAN+rVV10": -0.63, "rev-vdW-DF2": -0.67, "RPBE": -0.54, "HSE06-D3(BJ)": -0.67, "ωB97M-V": -0.64}, "agreement": "The slab's 4 methods with dispersion agree on the sign, and span 0.04 eV, or 6% of r²SCAN+rVV10's value. RPBE, without dispersion, has the same sign as r²SCAN+rVV10."}], "rate_constants": {"about": "log₁₀ of rates in s⁻¹ over one saddle at one site, by harmonic transition-state theory. Each takes its method's energies, and r²SCAN+rVV10's quantum vibrations of the atoms that the zero-point terms cover, with those under 50 cm⁻¹ raised to that. The spread is that of the methods with dispersion. It isn't the whole error, since tunnelling, other paths, anharmonic motion and the other atoms' entropy are left out. None is given where a barrier is too low for the theory, or from a molecule that the method binds by under 3kT. They haven't been checked against measurements, and aren't rates of growth or etching.", "tables": [{"of": "From the path's start over the saddle. The molecule can desorb instead, so this doesn't rank gases by how readily they react. The products lie above this saddle, so the whole step can be far slower.", "rates": [{"celsius": 150, "log10_per_second": {"r²SCAN+rVV10": 8.5, "HSE06-D3(BJ)": 9.4, "rev-vdW-DF2": 10.2, "RPBE": 12.0, "ωB97M-V": 9.8}, "spread_in_decades": 1.7}, {"celsius": 250, "log10_per_second": {"r²SCAN+rVV10": 9.4, "HSE06-D3(BJ)": 10.2, "rev-vdW-DF2": 10.8, "RPBE": null, "ωB97M-V": 10.5}, "spread_in_decades": 1.4}, {"celsius": 350, "log10_per_second": {"r²SCAN+rVV10": 10.1, "HSE06-D3(BJ)": 10.7, "rev-vdW-DF2": 11.3, "RPBE": null, "ωB97M-V": 11.0}, "spread_in_decades": 1.2}]}, {"of": "Backwards from the path's end over the saddle. The molecule can desorb instead, so this doesn't rank gases by how readily they react.", "rates": [{"celsius": 150, "log10_per_second": {"r²SCAN+rVV10": 7.6, "HSE06-D3(BJ)": 7.2, "rev-vdW-DF2": 7.5, "RPBE": 6.5, "ωB97M-V": 8.0}, "spread_in_decades": 0.8}, {"celsius": 250, "log10_per_second": {"r²SCAN+rVV10": 8.5, "HSE06-D3(BJ)": 8.2, "rev-vdW-DF2": 8.5, "RPBE": 7.6, "ωB97M-V": 8.8}, "spread_in_decades": 0.6}, {"celsius": 350, "log10_per_second": {"r²SCAN+rVV10": 9.1, "HSE06-D3(BJ)": 8.9, "rev-vdW-DF2": 9.1, "RPBE": 8.4, "ωB97M-V": 9.4}, "spread_in_decades": 0.5}]}]}, "notes": ["The bond Al148–F147 is already made at the path's start, so the reagent is chemically bound there, and any barrier to that bond's forming is unknown."], "states": {"about": "All of these are r²SCAN+rVV10's, unless a key names another method. An atom's number is its place in the cell, and a bonded neighbour is any atom within about 1.3 times the sum of the covalent radii, which at a saddle can be a mere contact. Energies count from the surface before the step, with any arriving gas far away. An imaginary wavenumber is from DFT's curvature along a direction that the optimiser's model gave, so its size is a lower limit. A slab's gap and edges are those of the whole thin slab at its k-points, surface states and underside included, so they aren't the material's own. Where a molecule has no bound empty level, its LUMO is a state of its box. The dipole is the whole cell's, and is positive where its positive end is on top.", "in_order": [{"state": "the surface before the step", "is": "a minimum", "lengths_Å": {"F147–Zn145": 1.9}, "bonded_neighbours_Å": {"Zn145": "F146 1.90, F147 1.90, F131 2.05, F130 2.05, F100 2.15", "F147": "Zn145 1.90, Zn44 1.94"}, "bader_charges_e": {"Zn145": 1.5, "F147": -0.74}, "gap_eV": {"r²SCAN+rVV10": 3.8, "HSE06-D3(BJ)": 5.57}, "band_edges_from_the_vacuum_eV": {"r²SCAN+rVV10": {"highest_filled": -8.19, "lowest_empty": -4.39}, "HSE06-D3(BJ)": {"highest_filled": -9.48, "lowest_empty": -3.91}}, "dipole_e_Å": 0.12}, {"state": "the arriving gas", "is": "a molecule of AlC₂H₆Cl", "lengths_Å": {"Al148–Cl149": 2.11}, "bonded_neighbours_Å": {"Al148": "C154 1.94, C150 1.94, Cl149 2.11", "Cl149": "Al148 2.11"}, "bader_charges_e": {"Al148": 2.36, "Cl149": -0.85}, "homo_lumo_gap_eV": {"r²SCAN+rVV10": 5.82, "HSE06-D3(BJ)": 6.49}}, {"state": "the path's start", "is": "a minimum", "energy_eV": -2.45, "lengths_Å": {"Cl149–Zn145": 2.28, "Al148–F147": 1.78, "Al148–Cl149": 2.33, "F147–Zn145": 2.29}, "bonded_neighbours_Å": {"Zn145": "F146 1.90, F130 2.06, F131 2.08, F147 2.29, Cl149 2.28", "F147": "Al148 1.78, Zn44 1.99, Zn145 2.29", "Al148": "F147 1.78, C154 1.93, C150 1.97, Cl149 2.33", "Cl149": "Zn145 2.28, Al148 2.33"}, "bader_charges_e": {"Zn145": 1.43, "F147": -0.86, "Al148": 2.43, "Cl149": -0.71, "sum over the atoms from the gas": 0.26}, "gap_eV": {"r²SCAN+rVV10": 2.74, "HSE06-D3(BJ)": 3.8}, "dipole_e_Å": 0.22}, {"state": "the saddle", "is": "a saddle", "energy_eV": -2.03, "lengths_Å": {"Cl149–Zn145": 2.17, "Al148–F147": 1.77, "Al148–Cl149": 2.86, "F147–Zn145": 2.39}, "angles_deg": {"Al148–Cl149–Zn145": 87, "F147–Zn145–Cl149": 79, "Cl149–Al148–F147": 73, "Zn145–F147–Al148": 114}, "imaginary_wavenumber_per_cm": 146, "bonded_neighbours_Å": {"Zn145": "F146 1.93, F130 2.08, F131 2.16, Cl149 2.17", "F147": "Al148 1.77, Zn44 1.94", "Al148": "F147 1.77, C154 1.93, C150 1.94", "Cl149": "Zn145 2.17"}, "bader_charges_e": {"Zn145": 1.39, "F147": -0.87, "Al148": 2.42, "Cl149": -0.64}, "gap_eV": {"r²SCAN+rVV10": 2.22, "HSE06-D3(BJ)": 3.29}, "dipole_e_Å": -0.2, "other_bonds_since_the_reactants": "F100–Zn145 parted"}, {"state": "the path's end", "is": "a minimum", "energy_eV": -2.43, "lengths_Å": {"Cl149–Zn145": 2.09, "Al148–F147": 1.79, "Al148–Cl149": 4.59, "F147–Zn145": 2.81}, "bonded_neighbours_Å": {"Zn145": "F146 1.89, F130 2.06, Cl149 2.09", "F147": "Al148 1.79, Zn44 1.95", "Al148": "F147 1.79, F135 1.86, C154 1.93, C150 1.94", "Cl149": "Zn145 2.09"}, "bader_charges_e": {"Zn145": 1.34, "F147": -0.86, "Al148": 2.46, "Cl149": -0.59}, "gap_eV": {"r²SCAN+rVV10": 1.81, "HSE06-D3(BJ)": 2.88}, "dipole_e_Å": -0.52, "other_bonds_since_the_reactants": "F135–Al148 formed, and F100–Zn145 parted"}, {"state": "the surface after the step", "is": "a minimum", "lengths_Å": {"Cl149–Zn145": 2.09}, "bonded_neighbours_Å": {"Zn145": "F146 1.90, F130 2.01, F131 2.21, Cl149 2.09", "Cl149": "Zn145 2.09"}, "bader_charges_e": {"Zn145": 1.33, "Cl149": -0.59}, "gap_eV": {"r²SCAN+rVV10": 2.71, "HSE06-D3(BJ)": 3.85}, "band_edges_from_the_vacuum_eV": {"r²SCAN+rVV10": {"highest_filled": -7.77, "lowest_empty": -5.05}, "HSE06-D3(BJ)": {"highest_filled": -8.44, "lowest_empty": -4.6}}, "dipole_e_Å": -0.48, "other_bonds_since_the_reactants": "F100–Zn145 parted"}, {"state": "the leaving gas", "is": "a molecule of AlC₂H₆F", "lengths_Å": {"Al148–F147": 1.66}, "bonded_neighbours_Å": {"F147": "Al148 1.66", "Al148": "F147 1.66, C154 1.94, C150 1.94"}, "bader_charges_e": {"F147": -0.89, "Al148": 2.41}, "homo_lumo_gap_eV": {"r²SCAN+rVV10": 6.16, "HSE06-D3(BJ)": 6.68}}]}, "structures": {"about": "Positions in Å of the reacting groups and the atoms that hold them, with the vacuum along +z. The minima and saddles are r²SCAN+rVV10's. The slab is periodic in its plane, so two bonded atoms may be printed a cell apart.", "the path's start": "Zn44 9.89 9.37 13.77; F130 13.12 6.47 15.15; F131 13.04 9.19 15.09; F135 6.66 9.38 15.11; Zn145 11.82 7.80 16.03; F146 10.46 6.48 15.82; F147 10.03 9.20 15.75; Al148 9.95 10.16 17.24; Cl149 11.84 9.00 17.97; C150 10.21 11.99 16.55; H151 9.26 12.18 16.01; H152 10.31 12.80 17.27; H153 11.10 12.04 15.90; C154 8.48 9.67 18.39; H155 7.55 10.13 18.05; H156 8.33 8.59 18.40; H157 8.64 9.99 19.43", "the saddle": "Zn44 9.90 9.38 13.72; F130 13.05 6.46 15.18; F131 12.95 9.17 15.14; F135 7.05 9.39 15.23; Zn145 11.74 7.72 16.18; F146 10.40 6.41 15.74; F147 9.86 9.08 15.64; Al148 8.78 9.37 17.00; Cl149 11.31 8.63 18.10; C150 8.82 11.28 17.34; H151 7.97 11.81 16.90; H152 8.83 11.51 18.41; H153 9.74 11.70 16.92; C154 7.88 7.85 17.78; H155 6.79 7.96 17.76; H156 8.12 6.93 17.24; H157 8.18 7.71 18.82", "the path's end": "Zn44 9.98 9.36 13.84; F130 13.09 6.39 15.13; F131 12.98 9.19 15.09; F135 7.05 9.38 15.28; Zn145 11.89 7.49 16.38; F146 10.42 6.48 15.76; F147 9.78 9.24 15.78; Al148 8.25 9.43 16.70; Cl149 12.39 8.23 18.27; C150 8.30 11.26 17.35; H151 7.37 11.59 17.82; H152 9.08 11.34 18.11; H153 8.53 12.00 16.58; C154 7.96 7.83 17.73; H155 7.01 7.85 18.28; H156 7.95 6.92 17.12; H157 8.75 7.71 18.47"}, "notes_on_the_results": {"doubts": ["This path leaves the surface 0.44 eV above its lowest form, so its reaction energy, and any rise to its products, overstate what the exchange has to cost."]}, "run_times": ["search for a molecule's low forms with the learned potential OrbMol-v2, 2 runs (10 atoms): 18 to 21 s each on 8 vCPUs (AMD EPYC).", "search for the step's paths with the learned potential PET-MAD and D3(BJ) (157 atoms): 6,686 s on 16 vCPUs (AMD EPYC).", "r²SCAN+rVV10 relaxation, with the learned potential PET-MAD choosing the steps, 12 runs (147 to 157 atoms): 62 to 376 s each on 16 vCPUs (AMD EPYC, Intel Xeon).", "r²SCAN+rVV10 single point, with a search for lower electronic states, 15 runs (147 to 157 atoms): 62 to 405 s each on 16 vCPUs (AMD EPYC, AMD EPYC 9755, Intel Xeon, Intel Xeon 6975P-C).", "r²SCAN+rVV10 relaxation of a molecule in the DFT code, with the learned potential PET-MAD choosing the steps, 3 runs (10 atoms): 19 to 48 s each on 8 vCPUs (AMD EPYC, Intel Xeon).", "r²SCAN+rVV10 single point of a molecule in the DFT code, with a search for lower electronic states, 5 runs (10 atoms): 26 to 56 s each on 8 vCPUs (AMD EPYC, Intel Xeon).", "r²SCAN+rVV10 search for saddles and their ends in the DFT code, with the learned potential PET-MAD choosing the steps (157 atoms): 13,993 s on 16 vCPUs (Intel Xeon).", "rev-vdW-DF2 single point of a molecule in the DFT code, with a search for lower electronic states, 4 runs (10 atoms): 18 to 55 s each on 8 vCPUs (AMD EPYC, Intel Xeon).", "RPBE single point of a molecule in the DFT code, with a search for lower electronic states, 4 runs (10 atoms): 11 to 32 s each on 8 vCPUs (AMD EPYC, Intel Xeon).", "HSE06-D3(BJ) single point of a molecule in the DFT code, with a search for lower electronic states, 4 runs (10 atoms): 29 to 60 s each on 8 vCPUs (AMD EPYC, Intel Xeon).", "ωB97M-V single point of a molecule in the DFT code, with a search for lower electronic states, 2 runs (10 atoms): 50 to 135 s each on 8 vCPUs (AMD EPYC, Intel Xeon).", "rev-vdW-DF2 single point, with a search for lower electronic states, 3 runs (147 atoms): 76 to 188 s each on 16 vCPUs (AMD EPYC, Intel Xeon).", "RPBE single point, with a search for lower electronic states, 3 runs (147 atoms): 43 to 112 s each on 16 vCPUs (AMD EPYC, Intel Xeon).", "HSE06-D3(BJ) single point, with a search for lower electronic states (147 atoms): 22 s on one H100.", "ωB97M-V single point, with a search for lower electronic states (147 atoms): 42 s on one H100.", "rev-vdW-DF2 single points on 4 structures in the DFT code, with a search for lower electronic states (157 atoms): 281 s on 16 vCPUs (AMD EPYC).", "RPBE single points on 4 structures in the DFT code, with a search for lower electronic states (157 atoms): 333 s on 16 vCPUs (Intel Xeon).", "HSE06-D3(BJ) single points on 4 structures in the DFT code, with a search for lower electronic states (157 atoms): 81 s on one H100.", "ωB97M-V single points on 4 structures in the DFT code, with a search for lower electronic states (157 atoms): 195 s on one H100.", "r²SCAN+rVV10 force constants by finite differences in the DFT code, 5 runs (147 to 157 atoms): 505 to 3,083 s each on 16 vCPUs (AMD EPYC, Intel Xeon).", "r²SCAN+rVV10 force constants by finite differences in the DFT code, 2 runs (10 atoms): 241 to 277 s each on 8 vCPUs (AMD EPYC).", "search for bound states with the learned potential PET-MAD and D3(BJ) (157 atoms): 569 s on 16 vCPUs (AMD EPYC).", "HSE06-D3(BJ) single point, with a search for lower electronic states, 2 runs (147 atoms): 349 to 381 s each on 16 vCPUs (AMD EPYC, Intel Xeon).", "ωB97M-V single point, with a search for lower electronic states, 2 runs (147 atoms): 1,938 to 2,046 s each on 16 vCPUs (AMD EPYC, Intel Xeon).", "search for low forms with the learned potential PET-MAD and D3(BJ) (147 atoms): 1,484 s on 16 vCPUs (AMD EPYC).", "r²SCAN+rVV10 relaxation of a molecule in the DFT code, with the learned potential OrbMol-v2 choosing the steps, 2 runs (10 atoms): 19 to 28 s each on 16 vCPUs (AMD EPYC).", "a run of the DFT code that needed more memory, 2 runs (10 atoms): 33 to 49 s each on 8 vCPUs (AMD EPYC).", "ωB97M-V single point of a molecule in the DFT code, with a search for lower electronic states, 2 runs (10 atoms): 17 to 19 s each on one H200."]}